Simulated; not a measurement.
{"formula": "Hf2CoSi2", "space_group": "C2/m", "property": "magnetic moments under pressure", "method": {"name": "r²SCAN, from cells of slightly less and more volume with the shape and atoms relaxed, at 0 K", "program": "dft", "known_error": "In our tests of r²SCAN on three strongly magnetic metals, the net moment's fall with pressure was within 12% of the measured one in two of them, but three times too small in YFe₂, and in 29 crystals whose d ln m/d ln V was 1 or more, another meta-GGA found no magnetic order in half, and typically differed by a factor of two in the rest."}, "notes": ["The values leave out spin–orbit coupling.", "The remaining notes are on the crystal's structure and ground state.", "r²SCAN can give a metal moments that are too large, or that the real one lacks, and can choose the wrong order."], "structure": {"cell": {"a": 9.708, "b": 3.882, "c": 9.315, "beta": 118.5}, "sites": [["Hf", "4i", 0.0025, 0, 0.1756], ["Hf", "4i", 0.1868, 0, 0.5998], ["Co", "4i", 0.275, 0, 0.1277], ["Si", "4i", 0.3558, 0, 0.9301], ["Si", "4i", 0.4864, 0, 0.6235]], "relaxed_in": "r²SCAN", "starting_structure": "a calculated one, made by putting other elements into a structure from the Materials Project or the Crystallography Open Database and relaxing it with the learned potential PET-OMat"}, "values": {"log_moment_slope_with_log_volume": 2.68, "hydrostatic_bulk_modulus_GPa": 173}, "ground_state": {"method": "r²SCAN", "program": "dft", "energy_above_hull_meV_per_atom": 0, "magnetic_order": "antiferromagnetic"}, "notes_on_the_results": {"notes": ["With 2% less and more volume (steps of 0.02 in ln V), and the shape and atoms relaxed, in the same magnetic order, the pressure changes by +3.61 and −3.32 GPa, which is a bulk modulus of 173 GPa. Each 1% of volume changes a by 0.31%, b by 0.35% and c by 0.34%, and the angles too.", "The integral of the spin density's size, which is 0.23 μB per atom, changes by −5.40% when squeezed and by +5.30% when stretched, so d ln m/d ln V is 2.68."]}, "run_times": {"this_property": ["r²SCAN relaxation in a fixed cell, 7 runs (20 atoms, 270 k-points, spin-polarised): from 63 s (2 steps) to 2.3 min (4 steps) on 16 vCPUs, summing to 11 min."]}}